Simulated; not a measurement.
{"formula": "Ba2SrGe2", "space_group": "P4/mbm", "property": "magnetic ground state among collinear orders", "method": {"name": "r²SCAN", "program": "dft", "known_error": "On metals with no moment on V to Ni or in an f shell in our tests, it told rightly whether a magnet has a net moment or is an antiferromagnet in 4 of 7, gave moments to 7 of 18 that have no magnetic order, and made weak magnets' moments several times too large. Its competing phases and elements may have used any of our builds. Put on one zero, their energies agreed within 0.13 meV per atom in nine of ten, but about one magnetic run in fifty ended in another state."}, "notes": ["The moments are spins alone, and a site's is that within a sphere whose radius is about 0.4 of its atom's shortest bond."], "caution": "Some of these results are doubtful; see the notes after them.", "values": {"magnetic_order": "antiferromagnetic", "kind_of_order_is_decided_in_this_method": true, "net_moment_μB_per_formula_unit": 0.0, "site_moments_μB": {"Ba": [0.05, -0.05]}, "list_of_orders": [{"order": "the ground state's order", "energy_meV_per_magnetic_atom": -5.5}, {"order": "weak moments", "energy_meV_per_magnetic_atom": 0}, {"order": "no moments", "energy_meV_per_magnetic_atom": 48}]}, "structure": {"cell": {"a": 8.357, "c": 5.104}, "sites": [["Ba", "4g", 0.1693, 0.6693, 0], ["Sr", "2b", 0, 0, 0.5], ["Ge", "4h", 0.3925, 0.8925, 0.5]], "relaxed_in": "r²SCAN", "starting_structure": "a calculated one from the Alexandria database"}, "ground_state": {"method": "r²SCAN", "program": "dft", "energy_above_hull_meV_per_atom": 85}, "notes_on_the_results": {"notes": ["By their coarse meshes of k-points, the list's energies can be several meV off.", "Spins are parallel out to 4.39 Å, and opposed in all of the Ba–Ba pairs at 5.10 Å and in none at 6.21 Å. The spins form alternating (001) layers, 5.1 Å apart. Only some starts reach its moments, and DFT often gives such a metal moments that the real one lacks, so this one's may not be real.", "This is the lowest state found from seven collinear starts. The list's distances and energies, per Ba, are from rougher runs with fewer k-points, on the structure relaxed from parallel spins. With the two compared states relaxed and with the full k-points, this state lies 9.2 meV per Ba below the state with weak moments."]}}